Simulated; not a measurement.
{"formula": "Cd3In2Se3S3", "space_group": "R3", "property": "effective masses", "method": {"name": "r²SCAN+rVV10 without spin–orbit coupling or phonons, as the bare bands' conductivity masses, averaged over each edge's carriers at 300 K", "program": "The DFT code and BoltzTraP2 26.3.1", "known_error": "In our tests against HSE06 with spin–orbit coupling, r²SCAN's mean masses were 8% off for the electrons of 12 semiconductors and 13% off for the holes of nine, which were mostly too light."}, "notes": ["A carrier's mass is the harmonic mean over directions.", "The distance to the next band is the least at one k-point, among the states within 0.1 eV of the edge.", "Spin–orbit coupling on its heavy atoms can change the masses markedly.", "Spin–orbit coupling splits a degenerate valence top, and can make the holes' density-of-states mass lighter.", "The remaining notes are on the crystal's structure and ground state.", "The gap in r²SCAN+rVV10 is typically 20 to 30% too narrow, by our tests."], "structure": {"cell": {"a": 7.259, "c": 20.06}, "sites": [["Cd", "9b", 0.002, 0.3016, 0], ["In", "3a", 0, 0, 0.1652], ["In", "3a", 0, 0, 0.4975], ["Se", "3a", 0, 0, 0.2938], ["Se", "3a", 0, 0, 0.6274], ["Se", "3a", 0, 0, 0.9331], ["S", "9b", 0.0015, 0.3486, 0.7929]], "relaxed_in": "r²SCAN+rVV10", "starting_structure": "a calculated one, made by putting other elements into a structure from the Materials Project or the Crystallography Open Database and relaxing it with the learned potential PET-OMat"}, "values": {"electron_mass_mₑ": 0.2, "electron_masses_by_direction_mₑ": {"in the ab plane": 0.22, "along c": 0.17}, "electron_density_of_states_mass_mₑ": 0.19, "effective_density_of_conduction_states_at_300_K_per_cm3": 2.1e+18, "conduction_bottom_at": "Γ", "distance_to_the_next_conduction_band_eV": 1.44, "hole_mass_mₑ": 1.3, "hole_masses_by_direction_mₑ": {"in the ab plane": 1.0, "along c": 3.1}, "hole_density_of_states_mass_mₑ": 2.1, "effective_density_of_valence_states_at_300_K_per_cm3": 7.6e+19, "valence_top_at": "Γ", "distance_to_the_next_valence_band_eV": 0.0}, "ground_state": {"method": "r²SCAN+rVV10", "program": "dft", "energy_above_hull_meV_per_atom": 62, "magnetic_order": "none"}, "notes_on_the_results": {"notes": ["Two bands meet at the valence top, to within 5 meV."]}, "run_times": {"this_property": ["r²SCAN+rVV10 single point with band energies, 6 runs (11 atoms, 50 k-points): from 9 s (bands at 36 k-points) to 41 s (bands at 180 k-points) on 16 vCPUs (Intel Xeon), summing to 3.0 min.", "r²SCAN+rVV10 single point with band energies (11 atoms, 50 k-points, bands at 1 k-point): 21 s on 4 vCPUs (Intel Xeon).", "BoltzTraP2, band interpolation and Boltzmann transport (11 atoms, 4 bands, 491 irreducible k-points): 15 s on 4 vCPUs (AMD EPYC).", "Together these used 50 vCPU-minutes."]}}